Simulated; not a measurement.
{"formula": "CrRuRh2", "space_group": "I4/mmm", "property": "relaxed structure and formation energy", "method": {"name": "r²SCAN", "program": "dft", "known_error": "On magnetic metals in our tests, it missed measured formation enthalpies by 0.08 eV per atom and volumes by 2% on average. Its competing phases and elements may have used any of our builds. Put on one zero, their energies agreed within 0.13 meV per atom in nine of ten, but about one magnetic run in fifty ended in another state."}, "notes": ["A learned potential took the relaxation's first steps, and DFT finished it. No distortion of lower symmetry was looked for, except any that an order of spins or orbitals brings, so the crystal may be unstable against one.", "The hull is built from a list of measured and predicted phases of these elements, in the same method. Most of those were relaxed by a learned potential and then loosely by DFT, which in a few left the potential's cell as it was.", "In our tests the cohesive energies of 22 transition metals missed by 0.4 eV per atom on average, and a compound carries its elements' errors in proportion.", "The states at the Fermi level are averaged over about 0.1 eV.", "The formation energy is relative to antiferromagnetic bcc Cr, hcp Ru and fcc Rh.", "Our list of phases has no other structure of this formula, so none was compared.", "r²SCAN puts the magnetic metals Cr, Fe and Co too low in energy beside many of their compounds, so one that has been made can seem unstable, most of all where that element is among its competing phases. In our tests, the formation energies of CoSb, Co₂P, Zr₂Co, HfCo₂, FeGe, FeSi and Cr₃Si lay about 0.1 to 0.2 eV per atom above measured ones, but those of Pt's alloys with Cr or Fe (CrPt₃, FePt, FePt₃ and Fe₃Pt) lay about as far below.", "The calculation leaves out spin–orbit coupling, which is strong on Ru, and can change or remove the moments, and with them the order and any gap.", "r²SCAN can give a metal moments that are too large, or that the real one lacks, and can choose the wrong order."], "values": {"formation_energy_eV_per_atom": -0.072, "energy_above_hull_meV_per_atom": 43, "cohesive_energy_eV_per_atom": 5.24, "band_gap_eV": 0.0, "states_at_fermi_level_per_eV_per_atom": 0.65, "unenhanced_sommerfeld_coefficient_mJ_per_K2_per_mol_of_atoms": 1.53, "density_g_per_cm3": 10.97, "volume_Å3_per_atom": 13.58, "magnetic_order": "antiferromagnetic", "kind_of_order_is_decided_in_this_method": true, "net_moment_μB_per_formula_unit": 0.0, "dimensions_of_bonding": 3, "is_polar": false, "nearest_neighbours_Å": {"Cr–Ru": 2.67, "Rh–Rh": 2.67}, "neighbours": {"Cr": "4 Ru at 2.67 Å and 8 Rh at 2.68 Å [cuboctahedron]", "Ru": "4 Cr at 2.67 Å and 8 Rh at 2.68 Å [cuboctahedron]", "Rh": "4 Rh at 2.67 Å, 4 Cr at 2.68 Å and 4 Ru at 2.68 Å [cuboctahedron]"}, "shortest_distances_of_other_pairs_Å": {"Cr–Cr": 3.78, "Ru–Ru": 3.78}, "lowest_mixture_of_other_formulas": [{"formula": "CrRh3", "space_group": "Pm-3m", "share_of_atoms": 0.5, "formation_energy_eV_per_atom": -0.155, "structure_is_from": "the Materials Project"}, {"formula": "CrRh", "space_group": "P4/mmm", "share_of_atoms": 0.25, "formation_energy_eV_per_atom": -0.15, "structure_is_by_analogy": true}, {"formula": "Ru", "share_of_atoms": 0.25}], "energy_above_that_mixture_meV_per_atom": 43}, "structure": {"cell": {"a": 3.782, "c": 7.594}, "sites": [["Cr", "2a", 0, 0, 0], ["Ru", "2b", 0, 0, 0.5], ["Rh", "4d", 0, 0.5, 0.25]], "relaxed_in": "r²SCAN", "before_relaxation": {"source": "a calculated one from the Alexandria database", "space_group": "I4/mmm", "cell": {"a": 3.773, "c": 7.641}, "sites": [["Cr", "2a", 0, 0, 0], ["Ru", "2b", 0, 0, 0.5], ["Rh", "4d", 0, 0.5, 0.25]]}}, "run_times": {"relaxation_and_ground_state": ["The learned potential PET-OMat, first guess at the structure, which DFT may not use (4 atoms): 11 s on 4 vCPUs (AMD EPYC).", "r²SCAN single point, 2 runs (4 atoms, spin-polarised): 12 s (200 k-points) and 18 s (600 k-points, light settings) on 4 vCPUs (Intel Xeon).", "r²SCAN relaxation, 2 runs (4 atoms, 800 k-points, spin-polarised): 24 s (5 steps) and 27 s (6 steps) on 4 vCPUs (Intel Xeon).", "r²SCAN relaxation, 3 runs (spin-polarised, 5 steps): from 13 s to 19 s (both of those: 4 atoms, 3,888 k-points) on 16 vCPUs (Intel Xeon), summing to 46 s.", "r²SCAN single point, 8 runs: from 5 s (4 atoms, 600 k-points, light settings) to 46 s (8 atoms, 810 k-points, spin-polarised) on 4 vCPUs (Intel Xeon), summing to 2.4 min.", "r²SCAN single point (16 atoms, 256 k-points, spin-polarised, light settings): 23 s on 16 vCPUs (Intel Xeon).", "r²SCAN single point with band energies (8 atoms, 810 k-points, bands at 175 k-points, spin-polarised): 23 s on 16 vCPUs (Intel Xeon).", "Together these used 40 vCPU-minutes."]}}